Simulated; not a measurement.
{"material": "amorphous Hf₇₄Si₁₉Al₇ oxide", "nominal_atomic_percent": {"Al": 2.36, "Hf": 24.96, "O": 66.27, "Si": 6.41}, "how_its_cells_were_made": "The learned potential PET-MAD-S 1.6 cooled 6 melts of about 100 atoms (starting temperature 4100 to 4500 K) at 89 to 98 K/ps, with its pressure corrected to DFT's, to 45% of their starting temperature, and then to 300 K in a few ps. VASP, in r²SCAN+rVV10 without spin, then relaxed each glass's atoms and volume at 0 K. Springs kept the hot anions from pairing. So fast a quench leaves more disorder than a real glass has, and the composition may really crystallise or unmix.", "cell": "Number 5 of 6. One cell's values scatter about the glass's.", "atoms_in_the_cell": {"Al": 2, "Hf": 25, "O": 65, "Si": 6}, "structure": {"method": "A learned potential's quench, last relaxed in r²SCAN+rVV10 by our DFT code.", "cubic_cell_side_angstrom": 10.769, "positions_angstrom": {"Al": [[10.75, 8.18, 3.49], [8.72, 10.76, 4.15]], "Hf": [[9.61, 5.09, 1.81], [8.53, 4.07, 7.09], [0.71, 10.5, 8.7], [6.14, 5.56, 2.88], [7.35, 4.74, 10.26], [2.59, 3.1, 4.12], [7.23, 1.9, 1.96], [7.43, 8.79, 2.3], [6.17, 1.84, 9.53], [10.66, 2.39, 0.38], [0.0, 5.34, 4.71], [0.01, 5.37, 9.48], [6.22, 2.46, 4.88], [3.67, 4.65, 8.76], [9.98, 2.54, 3.82], [4.56, 10.39, 6.96], [1.41, 10.71, 5.33], [1.56, 10.55, 2.03], [7.18, 8.37, 5.31], [8.47, 10.28, 9.8], [4.49, 10.65, 3.71], [1.1, 3.32, 7.09], [10.3, 7.7, 6.81], [6.81, 7.33, 8.18], [3.14, 1.6, 9.11]], "O": [[4.8, 5.64, 7.38], [7.69, 5.63, 1.36], [0.61, 9.57, 6.83], [7.95, 2.07, 6.53], [6.78, 6.59, 6.16], [1.66, 1.89, 5.66], [5.56, 1.29, 2.91], [3.12, 5.12, 10.65], [1.68, 4.85, 8.49], [9.19, 2.84, 1.81], [2.78, 10.53, 8.08], [9.5, 0.15, 7.92], [0.69, 3.79, 3.36], [10.31, 0.63, 4.58], [10.16, 3.82, 8.26], [7.31, 3.3, 8.74], [0.39, 1.37, 2.03], [3.05, 3.79, 2.25], [4.52, 0.34, 10.35], [10.16, 0.76, 10.27], [3.6, 9.93, 1.84], [10.42, 9.07, 9.73], [1.1, 1.68, 8.49], [8.05, 1.79, 3.98], [9.29, 4.24, 10.57], [0.76, 4.46, 0.7], [8.78, 8.9, 0.78], [0.23, 6.98, 8.42], [5.76, 8.78, 6.93], [8.04, 5.72, 8.53], [3.08, 3.07, 7.67], [2.07, 10.36, 10.65], [7.45, 8.66, 9.36], [7.25, 7.14, 3.55], [7.35, 0.77, 0.12], [10.13, 3.36, 5.74], [6.58, 3.16, 0.45], [9.07, 8.91, 3.95], [5.41, 0.65, 5.44], [4.35, 3.09, 4.89], [5.79, 6.42, 9.9], [3.34, 9.98, 5.39], [7.92, 10.4, 5.74], [4.88, 1.29, 8.0], [9.58, 5.78, 6.3], [3.93, 8.32, 10.48], [6.52, 3.62, 3.14], [2.6, 0.95, 3.48], [1.18, 9.51, 3.72], [6.6, 4.14, 6.05], [7.97, 10.71, 2.52], [4.99, 5.72, 4.54], [7.15, 0.33, 8.33], [4.53, 3.1, 9.7], [9.1, 4.56, 3.71], [8.42, 8.2, 6.96], [6.02, 9.32, 3.84], [2.09, 2.54, 0.05], [10.16, 6.69, 0.25], [0.46, 7.37, 5.07], [10.55, 6.51, 2.9], [1.76, 4.54, 5.53], [6.07, 8.51, 0.96], [0.4, 8.79, 1.61], [4.86, 6.33, 1.58]], "Si": [[8.17, 0.57, 7.06], [5.12, 7.35, 0.36], [2.4, 4.02, 0.81], [5.62, 5.46, 5.98], [3.66, 9.88, 0.19], [10.22, 8.29, 0.38]]}}, "density": {"method": "The volume that VASP's r²SCAN+rVV10 gave after the learned potential's quench.", "known_error": "It was 4% from the measured density (root mean square) in 45 oxide glasses and dense films.", "g_per_cm3": 7.61}, "thermal_conductivity": {"method": "Calculated by the harmonic theory of Allen and Feldman, in r²SCAN+rVV10 without spin, by our plane-wave PAW DFT code. That relaxed the cell's atoms again at its volume, to 0.003 eV/Å, and found its force constants by perturbation theory, at 500 eV and Γ. They were interpolated to 4×4×4 wavevectors, with the long-ranged forces of the Born charges. A mode's diffusivity sums its couplings to the others by the heat flux, and we gave that sum's delta function a Gaussian's standard deviation of 1.3 meV, which is four spacings of the lower half of the modes. The modes have Bose–Einstein statistics, and the structure is frozen at every temperature. Anharmonicity, the long free paths of sound waves, any electrons' heat and a film's interfaces are left out.", "known_error": "It usually reads low, and it failed its check on films. For about 55 bulk oxide glasses at room temperature, it gave a median 0.8 of the measured value, and 0.65 to 1.1 for eight in ten. About a quarter of those were measured as diffusivities, which we multiplied by our own heat capacities. For 19 oxide and nitride films the median was 0.8 too, but that range was 0.5 to 1.6, and it predicted the changes between one laboratory's films no better than assuming none. In–Zn and In–Ga–Zn oxides read 0.45 to 0.75, and no oxide of Hf or Zr could be checked. Other temperatures are nearly unchecked, and the cold values can be much lower still, as Si₃N₄'s was at 100 K.", "at_300_k_w_per_m_k": 0.717, "along_x_y_and_z_at_300_k_w_per_m_k": [0.642, 0.7, 0.809], "by_temperature_w_per_m_k": {"100 K": 0.343, "150 K": 0.476, "200 K": 0.58, "250 K": 0.659, "300 K": 0.717, "400 K": 0.793, "500 K": 0.837, "600 K": 0.864}}, "dielectric_response": {"method": "Perturbation theory in r²SCAN+rVV10 by our DFT code, on a shifted 2×2×2 mesh, with the ions' part from the harmonic modes at Γ. One soft mode can dominate that part in a cell.", "known_error": "These weren't themselves checked against measurements. In 356 oxide cells both constants were a median 2% above those of a method in VASP, whose static constant erred by about 25% against measured oxides. That one was 1.6 to 1.8 times too high for five of nine films with much La or Zr, and only 0.4 to 0.6 of the four highest measured constants, those of Nb₂O₅, SrTa₂O₆, LaLuO₃ and a bismuth borate.", "electronic_dielectric_constant": 3.75, "static_dielectric_constant": 13.2, "mean_born_charges_e": {"Al": 3.01, "Hf": 4.78, "O": -2.26, "Si": 3.55}}, "run_times": ["r²SCAN+rVV10 relaxation, perturbation theory with a field and Allen–Feldman sums in our DFT code (98 atoms): 733 s on 16 vCPUs (AMD EPYC)."]}